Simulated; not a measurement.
{"formula": "TiVMo2", "space_group": "F-43m", "property": "relaxed structure and formation energy", "method": {"name": "r²SCAN", "program": "dft", "known_error": "On magnetic metals in our tests, it missed measured formation enthalpies by 0.08 eV per atom and volumes by 2% on average. Its competing phases and elements may have used any of our builds. Put on one zero, their energies agreed within 0.13 meV per atom in nine of ten, but about one magnetic run in fifty ended in another state."}, "notes": ["A learned potential took the relaxation's first steps, and DFT finished it. No distortion of lower symmetry was looked for, except any that an order of spins or orbitals brings, so the crystal may be unstable against one.", "The hull is built from a list of measured and predicted phases of these elements, in the same method. Most of those were relaxed by a learned potential and then loosely by DFT, which in a few left the potential's cell as it was.", "In our tests the cohesive energies of 22 transition metals missed by 0.4 eV per atom on average, and a compound carries its elements' errors in proportion.", "The states at the Fermi level are averaged over about 0.1 eV.", "A label such as Mo1 counts that element's sites, in the structure's order.", "The formation energy is relative to ω-Ti (lower in r²SCAN than its usual form), bcc V and bcc Mo.", "Our list of phases has no other structure of this formula, so none was compared.", "r²SCAN can give a metal moments that are too large, or that the real one lacks, and can choose the wrong order."], "caution": "Some of these results are doubtful; see the notes after them.", "structure": {"cell": {"a": 6.257}, "sites": [["Ti", "4a", 0, 0, 0], ["V", "4c", 0.25, 0.25, 0.25], ["Mo", "4b", 0.5, 0.5, 0.5], ["Mo", "4d", 0.75, 0.75, 0.75]], "relaxed_in": "r²SCAN", "before_relaxation": {"source": "a calculated one from the Open Quantum Materials Database", "space_group": "F-43m", "cell": {"a": 6.238}, "sites": [["Ti", "4a", 0, 0, 0], ["V", "4c", 0.25, 0.25, 0.25], ["Mo", "4b", 0.5, 0.5, 0.5], ["Mo", "4d", 0.75, 0.75, 0.75]]}}, "values": {"formation_energy_eV_per_atom": -0.075, "energy_above_hull_meV_per_atom": 52, "cohesive_energy_eV_per_atom": 5.23, "band_gap_eV": 0.0, "states_at_fermi_level_per_eV_per_atom": 0.88, "unenhanced_sommerfeld_coefficient_mJ_per_K2_per_mol_of_atoms": 2.08, "density_g_per_cm3": 7.88, "volume_Å3_per_atom": 15.31, "magnetic_order": "antiferromagnetic", "kind_of_order_is_decided_in_this_method": true, "net_moment_μB_per_formula_unit": 0.0, "dimensions_of_bonding": 3, "is_polar": false, "nearest_neighbours_Å": {"Ti–Mo": 2.71, "Ti–V": 2.71, "V–Mo": 2.71}, "neighbours": {"Ti": "4 V at 2.71 Å and 10 Mo (4 at 2.71 and 6 at 3.13 Å)", "V": "10 Mo (4 at 2.71 and 6 at 3.13 Å) and 4 Ti at 2.71 Å", "Mo1": "4 V at 2.71 Å, 4 Mo at 2.71 Å and 6 Ti at 3.13 Å", "Mo2": "4 Ti at 2.71 Å, 4 Mo at 2.71 Å and 6 V at 3.13 Å"}, "lowest_mixture_of_other_formulas": [{"formula": "V3Mo2", "space_group": "R-3m", "share_of_atoms": 0.417, "formation_energy_eV_per_atom": -0.121, "structure_is_by_analogy": true}, {"formula": "TiMo2", "space_group": "I4/mmm", "share_of_atoms": 0.375, "formation_energy_eV_per_atom": -0.147, "structure_is_from": "OQMD"}, {"formula": "Ti3Mo2", "space_group": "R-3m", "share_of_atoms": 0.208, "formation_energy_eV_per_atom": -0.101, "structure_is_by_analogy": true}], "energy_above_that_mixture_meV_per_atom": 52}, "notes_on_the_results": {"notes": ["In its magnetic order, a distortion strains the crystal by up to 0.4%, which is averaged out in the structure that is given."]}, "run_times": {"relaxation_and_ground_state": ["The learned potential PET-OMat, first guess at the structure, which DFT may not use (4 atoms): 11 s on 4 vCPUs (AMD EPYC).", "r²SCAN single point, 7 runs: from 4 s (4 atoms, 8×8×8 k-mesh, light settings) to 29 s (16 atoms, 128 k-points, spin-polarised, light settings) on 4 vCPUs (AMD EPYC), summing to 81 s.", "r²SCAN single point (8 atoms, 1,728 k-points, spin-polarised): 17 s on 16 vCPUs (AMD EPYC).", "r²SCAN relaxation (4 atoms, 9×9×9 k-mesh, spin-polarised, 5 steps): 12 s on 4 vCPUs (AMD EPYC).", "r²SCAN relaxation, 4 runs (spin-polarised): from 10 s (8 atoms, 338 k-points, 6 steps) to 24 s (8 atoms, 1,728 k-points, 4 steps) on 16 vCPUs (AMD EPYC), summing to 55 s.", "r²SCAN single point (8 atoms, 256 k-points, spin-polarised, light settings): 52 s on 4 vCPUs (AMD EPYC).", "r²SCAN single point with band energies (8 atoms, 1,728 k-points, bands at 180 k-points, spin-polarised): 27 s on 16 vCPUs (AMD EPYC).", "Together these used 37 vCPU-minutes."]}}